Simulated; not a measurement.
{"series": "Ions by the loss of H from GeHIₙ, in the gas", "what_changes": "the number of I ligands, n", "about": "These values are gathered from the members' own records, and the series may have further members that aren't given here. A pair of members is compared in the methods that have both. The methods disagree on it if two put it in opposite orders, each by more than any stated margin, and it's otherwise too close to tell if one is within that margin. Signs are counted likewise. A percentage is null where the mean size is within the margin. Agreement between methods doesn't show that they're right.", "quantities": [{"quantity": "the threshold at 0 K of dissociative attachment, with the electron on what is lost, in eV", "methods_and_checks": ["A threshold is the least energy that an electron has to bring for the parts at rest, with no barrier or resonance calculated, and a negative one means that the step gives out energy. Single points in PySCF, in a triple-zeta basis with diffuse functions (quadruple zeta for CCSD(T)), on ωB97X-D3(BJ) structures, with a shared spin–orbit shift and, unless the value is vertical, zero-point energy. A member may never have been made. Each ion has the lowest form that any start reached. Other isomers weren't searched for, and may lie lower. Thresholds of attachment aren't checked against measurements."], "members": [{"member": "e⁻ + GeH → Ge + H⁻", "note": "One determinant may give only part of the spin–orbit lowering of the free Ge, so thresholds that produce it may be too high.", "ωB97M-V": 2.04, "PBE0-D3(BJ)": 2.15, "r²SCAN-D4": 2.13, "B2GP-PLYP-D3(BJ)": 2.23, "CCSD(T)": 2.07}, {"member": "e⁻ + GeHI → GeI + H⁻", "ωB97M-V": 1.97, "PBE0-D3(BJ)": 2.05, "r²SCAN-D4": 1.99, "B2GP-PLYP-D3(BJ)": 2.15, "CCSD(T)": 2.03}, {"member": "e⁻ + GeHI2 → GeI2 + H⁻", "ωB97M-V": 0.71, "PBE0-D3(BJ)": 0.9, "r²SCAN-D4": 0.91, "B2GP-PLYP-D3(BJ)": 0.91, "CCSD(T)": 0.78}, {"member": "e⁻ + GeHI3 → GeI3 + H⁻", "ωB97M-V": 2.19, "PBE0-D3(BJ)": 2.22, "r²SCAN-D4": 2.1, "B2GP-PLYP-D3(BJ)": 2.36, "CCSD(T)": 2.29}], "agreement": {"margin": 0.05, "all methods": {"on_each_member's_sign": {"agree": 4, "disagree": 0}, "on_each_pair's_order": {"agree": 4, "disagree": 0, "too_close_to_tell": 2}}, "PBE0-D3(BJ) against ωB97M-V": {"on_each_member's_sign": {"agree": 4, "disagree": 0}, "on_each_pair's_order": {"agree": 6, "disagree": 0}, "mean_difference": 0.103, "mean_absolute_difference_as_percent_of_the_mean_size": 5.9, "mean_absolute_difference_in_changes_between_members_as_percent_of_their_mean_size": 11.3}, "r²SCAN-D4 against ωB97M-V": {"on_each_member's_sign": {"agree": 4, "disagree": 0}, "on_each_pair's_order": {"agree": 5, "disagree": 0, "too_close_to_tell": 1}, "mean_difference": 0.055, "mean_absolute_difference_as_percent_of_the_mean_size": 5.8, "mean_absolute_difference_in_changes_between_members_as_percent_of_their_mean_size": 20.8}, "B2GP-PLYP-D3(BJ) against ωB97M-V": {"on_each_member's_sign": {"agree": 4, "disagree": 0}, "on_each_pair's_order": {"agree": 6, "disagree": 0}, "mean_difference": 0.185, "mean_absolute_difference_as_percent_of_the_mean_size": 10.7, "mean_absolute_difference_in_changes_between_members_as_percent_of_their_mean_size": 2.2}, "CCSD(T) against ωB97M-V": {"on_each_member's_sign": {"agree": 4, "disagree": 0}, "on_each_pair's_order": {"agree": 5, "disagree": 0, "too_close_to_tell": 1}, "mean_difference": 0.065, "mean_absolute_difference_as_percent_of_the_mean_size": 3.8, "mean_absolute_difference_in_changes_between_members_as_percent_of_their_mean_size": 4.9}}}, {"quantity": "the threshold at 0 K of dissociative ionisation, in eV", "methods_and_checks": ["A threshold is the least energy that an electron has to bring for the parts at rest, with no barrier or resonance calculated, and a negative one means that the step gives out energy. Single points in PySCF, in a triple-zeta basis with diffuse functions (quadruple zeta for CCSD(T)), on ωB97X-D3(BJ) structures, with a shared spin–orbit shift and, unless the value is vertical, zero-point energy. A member may never have been made. Each ion has the lowest form that any start reached. Other isomers weren't searched for, and may lie lower. The check that follows covers only the members that are marked as within it. On 16 measured thresholds of dissociative ionisation (of halomethanes, three hydrides and three carbonyls), ωB97M-V is off by a mean of 0.25 eV (2.1%), which passes the limit of 3% that was set beforehand, as do its trends."], "members": [{"member": "e⁻ + GeH → Ge⁺ + H + 2 e⁻", "ωB97M-V": 10.46, "PBE0-D3(BJ)": 10.56, "r²SCAN-D4": 10.76, "B2GP-PLYP-D3(BJ)": 10.45, "CCSD(T)": 10.59}, {"member": "e⁻ + GeHI → GeI⁺ + H + 2 e⁻", "ωB97M-V": 9.93, "PBE0-D3(BJ)": 9.89, "r²SCAN-D4": 9.96, "B2GP-PLYP-D3(BJ)": 9.8, "CCSD(T)": 9.93}, {"member": "e⁻ + GeHI2 → GeI2⁺ (rearranged) + H + 2 e⁻", "note": "GeI2⁺ has 1 new I–I contact at a bonding distance (3.13 Å). So this value isn't comparable with an intact ion's.", "ωB97M-V": 10.38, "PBE0-D3(BJ)": 10.3, "r²SCAN-D4": 10.42, "B2GP-PLYP-D3(BJ)": 10.26, "CCSD(T)": 10.43}, {"member": "e⁻ + GeHI3 → GeI3⁺ + H + 2 e⁻", "ωB97M-V": 10.6, "PBE0-D3(BJ)": 10.43, "r²SCAN-D4": 10.45, "B2GP-PLYP-D3(BJ)": 10.39, "CCSD(T)": 10.56}], "agreement": {"margin": 0.05, "all methods": {"on_each_member's_sign": {"agree": 4, "disagree": 0}, "on_each_pair's_order": {"agree": 4, "disagree": 1, "too_close_to_tell": 1}}, "PBE0-D3(BJ) against ωB97M-V": {"on_each_member's_sign": {"agree": 4, "disagree": 0}, "on_each_pair's_order": {"agree": 5, "disagree": 1}, "mean_difference": -0.0475, "mean_absolute_difference_as_percent_of_the_mean_size": 0.9, "mean_absolute_difference_in_changes_between_members_as_percent_of_their_mean_size": 40.7}, "r²SCAN-D4 against ωB97M-V": {"on_each_member's_sign": {"agree": 4, "disagree": 0}, "on_each_pair's_order": {"agree": 4, "disagree": 1, "too_close_to_tell": 1}, "mean_difference": 0.055, "mean_absolute_difference_as_percent_of_the_mean_size": 1.3, "mean_absolute_difference_in_changes_between_members_as_percent_of_their_mean_size": 65.1}, "B2GP-PLYP-D3(BJ) against ωB97M-V": {"on_each_member's_sign": {"agree": 4, "disagree": 0}, "on_each_pair's_order": {"agree": 5, "disagree": 1}, "mean_difference": -0.118, "mean_absolute_difference_as_percent_of_the_mean_size": 1.1, "mean_absolute_difference_in_changes_between_members_as_percent_of_their_mean_size": 29.2}, "CCSD(T) against ωB97M-V": {"on_each_member's_sign": {"agree": 4, "disagree": 0}, "on_each_pair's_order": {"agree": 5, "disagree": 0, "too_close_to_tell": 1}, "mean_difference": 0.035, "mean_absolute_difference_as_percent_of_the_mean_size": 0.5, "mean_absolute_difference_in_changes_between_members_as_percent_of_their_mean_size": 26.8}}}, {"quantity": "the threshold at 0 K of dissociative attachment, with the electron on what remains, in eV", "methods_and_checks": ["A threshold is the least energy that an electron has to bring for the parts at rest, with no barrier or resonance calculated, and a negative one means that the step gives out energy. Single points in PySCF, in a triple-zeta basis with diffuse functions (quadruple zeta for CCSD(T)), on ωB97X-D3(BJ) structures, with a shared spin–orbit shift and, unless the value is vertical, zero-point energy. A member may never have been made. Each ion has the lowest form that any start reached. Other isomers weren't searched for, and may lie lower. Thresholds of attachment aren't checked against measurements."], "members": [{"member": "e⁻ + GeH → Ge⁻ + H", "ωB97M-V": 1.65, "PBE0-D3(BJ)": 1.42, "r²SCAN-D4": 1.37, "B2GP-PLYP-D3(BJ)": 1.58, "CCSD(T)": 1.52}, {"member": "e⁻ + GeHI → GeI⁻ + H", "ωB97M-V": 1.27, "PBE0-D3(BJ)": 1.11, "r²SCAN-D4": 1.08, "B2GP-PLYP-D3(BJ)": 1.22, "CCSD(T)": 1.22}, {"member": "e⁻ + GeHI2 → GeI2⁻ + H", "ωB97M-V": -0.43, "PBE0-D3(BJ)": -0.42, "r²SCAN-D4": -0.35, "B2GP-PLYP-D3(BJ)": -0.41, "CCSD(T)": -0.39}, {"member": "e⁻ + GeHI3 → GeI3⁻ + H", "ωB97M-V": -0.86, "PBE0-D3(BJ)": -0.87, "r²SCAN-D4": -0.85, "B2GP-PLYP-D3(BJ)": -0.83, "CCSD(T)": -0.76}], "agreement": {"margin": 0.05, "all methods": {"on_each_member's_sign": {"agree": 4, "disagree": 0}, "on_each_pair's_order": {"agree": 6, "disagree": 0}}, "PBE0-D3(BJ) against ωB97M-V": {"on_each_member's_sign": {"agree": 4, "disagree": 0}, "on_each_pair's_order": {"agree": 6, "disagree": 0}, "mean_difference": -0.0975, "mean_absolute_difference_as_percent_of_the_mean_size": 9.7, "mean_absolute_difference_in_changes_between_members_as_percent_of_their_mean_size": 9.4}, "r²SCAN-D4 against ωB97M-V": {"on_each_member's_sign": {"agree": 4, "disagree": 0}, "on_each_pair's_order": {"agree": 6, "disagree": 0}, "mean_difference": -0.095, "mean_absolute_difference_as_percent_of_the_mean_size": 13.3, "mean_absolute_difference_in_changes_between_members_as_percent_of_their_mean_size": 13.9}, "B2GP-PLYP-D3(BJ) against ωB97M-V": {"on_each_member's_sign": {"agree": 4, "disagree": 0}, "on_each_pair's_order": {"agree": 6, "disagree": 0}, "mean_difference": -0.0175, "mean_absolute_difference_as_percent_of_the_mean_size": 4.0, "mean_absolute_difference_in_changes_between_members_as_percent_of_their_mean_size": 4.0}, "CCSD(T) against ωB97M-V": {"on_each_member's_sign": {"agree": 4, "disagree": 0}, "on_each_pair's_order": {"agree": 6, "disagree": 0}, "mean_difference": -0.01, "mean_absolute_difference_as_percent_of_the_mean_size": 7.6, "mean_absolute_difference_in_changes_between_members_as_percent_of_their_mean_size": 8.5}}}]}